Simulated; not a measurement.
{"formula": "Mn2PaSe6", "space_group": "C2/m", "property": "plasma frequency and Fermi velocity", "method": {"name": "r²SCAN+rVV10", "program": "The DFT code and BoltzTraP2 26.3.1", "known_error": "In our tests on 28 metals, its plasma frequencies missed the measured ones by 13% in the median and were mostly too high, most of all in the magnets Fe and FeSn, at 1.7 and 2.6 times the measured."}, "notes": ["BoltzTraP2 interpolated the bands from 1926 irreducible k-points. The sums over the Fermi surface are at 300 K, without spin–orbit coupling. The plasma frequency is Drude's, unscreened. All electrons are taken to have one mean free path λ, which isn't calculated. Correlations that make electrons heavier are left out.", "In reality an actinide's 5f bands are much changed by spin–orbit coupling and by correlation, which are left out, so these figures are only a rough guide wherever those bands reach the Fermi level.", "These are the figures of the magnetic order that is given, and can change much with that order.", "The remaining notes are on the crystal's structure and ground state.", "Few compounds of Pa have been made, so a missing competing phase is likelier than usual.", "Without a U, r²SCAN+rVV10 can turn an insulating sulfide or selenide with moments into a metal, as r²SCAN did GaV₄S₈ in our tests, though most such metals had no gap in HSE06 either.", "r²SCAN+rVV10 can give a metal moments that are too large, or that the real one lacks, and can choose the wrong order."], "structure": {"cell": {"a": 13.682, "b": 3.828, "c": 8.718, "beta": 105.88}, "sites": [["Mn", "4i", 0.3297, 0, 0.6619], ["Pa", "2a", 0, 0, 0], ["Se", "4i", 0.147, 0, 0.519], ["Se", "4i", 0.2031, 0, 0.1545], ["Se", "4i", 0.476, 0, 0.2184]], "relaxed_in": "r²SCAN+rVV10", "starting_structure": "a calculated one from the Alexandria database"}, "values": {"plasma_frequency_eV": 1.31, "rms_fermi_velocity_1e5_m_per_s": 1.83, "resistivity_times_mean_free_path_1e-16_ohm_m2": 58.0, "lowest_plasma_frequency_eV": 0.86, "highest_plasma_frequency_eV": 1.62, "resistivity_times_mean_free_path_along_best_axis_1e-16_ohm_m2": 47.0, "resistivity_times_mean_free_path_along_worst_axis_1e-16_ohm_m2": 106, "spin_polarisation_of_current_percent": 100}, "ground_state": {"method": "r²SCAN+rVV10", "program": "dft", "energy_above_hull_meV_per_atom": 85, "magnetic_order": "ferromagnetic"}, "notes_on_the_results": {"notes": ["The plasma frequency is 1.62 eV along b, 1.35 at 7° from a and 0.86 at 7° from the normal to the ab plane, with a root mean square of 1.31.", "The resistivity times λ is 47.0 × 10⁻¹⁶ Ω m² along b, 47.5 at 6° from a and 106 at 6° from the normal to the ab plane, with a harmonic mean of 58.0.", "The mean plasma frequency is 1.31 eV for the majority spin and 0.00 eV for the minority spin, which add in squares. In these sums the two spins have 0.48 and 0.00 states per eV and atom. With one relaxation time, the current's spin polarisation is 100%, in favour of the majority spin."]}, "run_times": {"this_property": ["r²SCAN+rVV10 single point with band energies, 10 runs (9 atoms, 640 k-points, spin-polarised): from 52 s (bands at 262 k-points) to 2.5 min (bands at 642 k-points) on 16 vCPUs (Intel Xeon), summing to 12 min.", "BoltzTraP2, band interpolation and Boltzmann transport, 4 runs (9 atoms): from 3 s (7 bands, 262 irreducible k-points) to 19 s (7 bands, 1,926 irreducible k-points) on 4 vCPUs (AMD EPYC), summing to 30 s.", "Together these used 3.3 vCPU-hours."]}}